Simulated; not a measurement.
{"formula": "ScMgIrCu", "space_group": "F-43m", "property": "orbital make-up of the electronic states", "method": {"name": "r²SCAN, with Löwdin's projections of the states", "program": "our DFT code", "known_error": "In our tests on 61 crystals, our DFT code and VASP agreed within 0.05 eV on a centre and 1 point on a share nine times in ten, but another choice of orbitals often changes a share by 10 to 60% of itself, and typically moves a centre by 0.1 eV, or by 0.3 for an early metal's d and 0.7 for a metal's p."}, "notes": ["Our DFT code projects the states on free atoms' orbitals, made orthogonal by Löwdin's method, and our own script averages over energy, so counts and shares are approximate.", "A shell's centre is the mean energy of the middle 80% of its filled states, over all its element's atoms, and its marks are the means around their 10% and 90% points. Its count includes its share of the bonds, so a formally empty shell has one too.", "Energies are from the Fermi level, and states are counted down to −12 eV, or −17 for Sc 3d. A shell may have gaps between its marks, so its centre is a mean and needn't be a level. Weight in a distant band can pull a mark far out, and the centre too.", "Densities of states are of both spins, and are converged to about 5%, except beside narrow peaks and in dips. Those at the Fermi level are averaged over about 0.1 eV, so beside a steep edge they take in its tail.", "The d shell of Sc is wide enough to take in part of the neighbours' states, so its weight in the filled states and at the Fermi level can be too high.", "These states are calculated without spin–orbit coupling, which would split Ir 5d."], "caution": "Some of these results are doubtful; see the notes after them.", "values": {"filled_shells": {"Sc 3d": {"electrons_per_atom": 2.0, "centre_eV": -2.61, "lower_mark_eV": -4.5, "upper_mark_eV": -0.4}, "Ir 5d": {"electrons_per_atom": 8.4, "centre_eV": -2.61, "lower_mark_eV": -4.1, "upper_mark_eV": -1.6}, "Cu 3d": {"electrons_per_atom": 9.8, "centre_eV": -3.3, "lower_mark_eV": -4.0, "upper_mark_eV": -2.3}}, "states_at_the_fermi_level_per_eV_per_atom": 0.52, "mean_states_per_eV_per_atom_in_ranges_from_the_fermi_level": {"−1.5 to 0 eV": 0.38, "−0.3 to 0 eV": 0.48, "0 to 0.3 eV": 0.51, "0 to 1.5 eV": 0.51}, "shares_at_the_fermi_level_percent": {"Sc 3d": 40, "Ir 5d": 12, "Cu 3d": 4, "the rest": 44}, "states_at_the_fermi_level_per_eV_per_atom_of_its_element": {"Sc 3d": 0.83, "Ir 5d": 0.26, "Cu 3d": 0.074}}, "structure": {"cell": {"a": 6.329}, "sites": [["Sc", "4a", 0, 0, 0], ["Mg", "4b", 0.5, 0.5, 0.5], ["Ir", "4c", 0.25, 0.25, 0.25], ["Cu", "4d", 0.75, 0.75, 0.75]], "relaxed_in": "r²SCAN", "starting_structure": "a calculated one from the Alexandria database"}, "ground_state": {"method": "r²SCAN", "program": "our DFT code", "energy_above_hull_meV_per_atom": 94, "magnetic_order": "none"}, "notes_on_the_results": {"notes": ["Within 1.5 eV of the Fermi level the density of states, per eV and atom and averaged over about 0.1 eV, is highest (0.62) at the lower end of that range. Within 1.5 eV of the Fermi level it is lowest (0.12) at the upper end of that range.", "The rest of the states lies in shells that aren't named, such as most elements' outer s, or in no orbital, as between the atoms. At the Fermi level it is so large that the named shells are a poor description. Most metals' empty p shells aren't projected on, so their neighbours' counts and shares take in part of that weight."]}, "run_times": {"this_property": ["Our DFT code, r²SCAN single point with density of states (4 atoms, 10×10×10 k-mesh, 18×18×18 k-mesh for the density of states): 17 s on 4 vCPUs (Intel Xeon)."]}}